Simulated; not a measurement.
{"formula": "SrMg2Ag2Ga2", "space_group": "R-3m", "property": "relaxed structure and formation energy", "method": {"name": "r²SCAN", "program": "dft", "known_error": "On alloys and other crystals with few anions or none in our tests, it missed measured formation enthalpies by 0.05 eV per atom and volumes by 1.5% on average. Its competing phases and elements may have used any of our builds. Put on one zero, their energies agreed within 0.13 meV per atom in nine of ten, but about one magnetic run in fifty ended in another state."}, "notes": ["A learned potential took the relaxation's first steps, and DFT finished it. No distortion of lower symmetry was looked for, except any that an order of spins or orbitals brings, so the crystal may be unstable against one.", "The hull is built from a list of measured and predicted phases of these elements, in the same method. Most of those were relaxed by a learned potential and then loosely by DFT, which in a few left the potential's cell as it was.", "In our tests the cohesive energies of 22 transition metals missed by 0.4 eV per atom on average, and a compound carries its elements' errors in proportion.", "The states at the Fermi level are averaged over about 0.1 eV.", "The formation energy is relative to fcc Sr (ferromagnetic in r²SCAN, unlike the real metal; the moments lower that metal by about 8 meV per Sr atom), hcp Mg, fcc Ag and α-Ga.", "Our list of phases has no other structure of this formula, so none was compared."], "structure": {"cell": {"a": 4.534, "c": 26.27}, "sites": [["Sr", "3a", 0, 0, 0], ["Mg", "6c", 0, 0, 0.1359], ["Ag", "6c", 0, 0, 0.4259], ["Ga", "6c", 0, 0, 0.2484]], "relaxed_in": "r²SCAN", "before_relaxation": {"source": "a calculated one from the Alexandria database", "space_group": "R-3m", "cell": {"a": 4.594, "c": 25.875}, "sites": [["Sr", "3a", 0, 0, 0], ["Mg", "6c", 0, 0, 0.1377], ["Ag", "6c", 0, 0, 0.4329], ["Ga", "6c", 0, 0, 0.2516]]}}, "values": {"formation_energy_eV_per_atom": -0.276, "energy_above_hull_meV_per_atom": 102, "cohesive_energy_eV_per_atom": 2.65, "band_gap_eV": 0.0, "states_at_fermi_level_per_eV_per_atom": 0.6, "unenhanced_sommerfeld_coefficient_mJ_per_K2_per_mol_of_atoms": 1.4, "density_g_per_cm3": 5.24, "volume_Å3_per_atom": 22.27, "magnetic_order": "none", "dimensions_of_bonding": 3, "is_polar": false, "nearest_neighbours_Å": {"Ag–Ga": 2.63, "Mg–Ag": 2.85, "Sr–Ga": 3.44}, "neighbours": {"Sr": "6 Ga at 3.44 Å, 2 Mg at 3.57 Å and 6 Ag at 3.57 Å", "Mg": "3 Ag at 2.85 Å, 4 Ga (3 at 2.94 and 1 at 2.96 Å), 3 Mg at 3.08 Å and 1 Sr at 3.57 Å", "Ag": "3 Ga at 2.63 Å, 3 Mg at 2.85 Å and 3 Sr at 3.57 Å", "Ga": "3 Ag at 2.63 Å, 4 Mg (3 at 2.94 and 1 at 2.96 Å) and 3 Sr at 3.44 Å"}, "shortest_distances_of_other_pairs_Å": {"Ag–Ag": 3.89}, "lowest_mixture_of_other_formulas": [{"formula": "MgAg", "space_group": "Pm-3m", "share_of_atoms": 0.571, "formation_energy_eV_per_atom": -0.211, "structure_is_from": "the Materials Project"}, {"formula": "SrGa2", "space_group": "P6/mmm", "share_of_atoms": 0.429, "formation_energy_eV_per_atom": -0.602, "structure_is_from": "the Materials Project"}], "energy_above_that_mixture_meV_per_atom": 102}, "notes_on_the_results": {"notes": ["No lower state came from starting with parallel or opposed spins."]}, "run_times": {"relaxation_and_ground_state": ["The learned potential PET-MAD, first guess at the structure, which DFT may not use (7 atoms): 13 s on 4 vCPUs (AMD EPYC).", "r²SCAN single point, 8 runs: from 10 s (7 atoms, 256 k-points, light settings) to 54 s (14 atoms, 128 k-points, spin-polarised, light settings) on 4 vCPUs (Intel Xeon), summing to 3.0 min.", "r²SCAN single point, 2 runs (14 atoms, 128 k-points, spin-polarised, light settings): 9 to 14 s each on 16 vCPUs.", "r²SCAN relaxation (7 atoms, 256 k-points, 9 steps): 35 s on 4 vCPUs (Intel Xeon).", "r²SCAN relaxation (7 atoms, 722 k-points, 6 steps): 14 s on 16 vCPUs (Intel Xeon).", "r²SCAN single point with band energies (7 atoms, 338 k-points, bands at 156 k-points): 37 s on 4 vCPUs (Intel Xeon).", "Together these used 27 vCPU-minutes."]}}